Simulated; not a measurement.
{"formula": "Zr3TiAl8", "space_group": "R3m", "property": "Bader charges", "method": {"name": "r²SCAN, with Bader's analysis of the density", "program": "our DFT code", "known_error": "In our tests on over 100 crystals, our DFT code's and VASP's mean charges of an element differed by 0.01 e in the median, and by about 0.3 e at most, in perchlorates, where our DFT code's match a calculation with all the electrons."}, "notes": ["Sites are numbered by element in the order of the structure's list, and are given only where an element's atoms differ by 0.05 e or more.", "A Bader charge is not an oxidation state: in a salt it's usually smaller, and in an alloy it also counts how the atoms share the space.", "Our own script averages the atoms' charges, and gives any maximum of the density on a bond between two like atoms of a non-metal or metalloid to those atoms.", "Electrons between the atoms, as in an electride, count as an atom's unless the density has a maximum there."], "values": {"mean_charges_e": {"Zr": 0.94, "Ti": 0.89, "Al": -0.46}, "charges_of_unlike_sites_e": {"Al1": -0.53, "Al2": -0.41, "Al3": -0.47, "Al4": -0.46}, "mean_basin_volumes_Å3": {"Zr": 17.4, "Ti": 14.2, "Al": 17.5}}, "structure": {"cell": {"a": 5.263, "c": 25.773}, "sites": [["Zr", "3a", 0, 0, 0], ["Zr", "3a", 0, 0, 0.1262], ["Zr", "3a", 0, 0, 0.5021], ["Ti", "3a", 0, 0, 0.6257], ["Al", "3a", 0, 0, 0.3132], ["Al", "3a", 0, 0, 0.8136], ["Al", "9b", 0.1665, 0.8335, 0.8974], ["Al", "9b", 0.167, 0.833, 0.3961]], "relaxed_in": "r²SCAN", "starting_structure": "a calculated one from the Alexandria database"}, "ground_state": {"method": "r²SCAN", "program": "our DFT code", "energy_above_hull_meV_per_atom": 28, "magnetic_order": "none"}, "run_times": {"this_property": ["Our DFT code, r²SCAN single point with Bader charges (12 atoms, 500 k-points): 32 s on 4 vCPUs (AMD EPYC)."]}}